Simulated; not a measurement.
{"formula": "ZnGe(PO4)2", "space_group": "C2/m", "property": "electronic permittivity and Born charges", "method": {"name": "HSE06 perturbation theory, with the ions held, on the structure from r²SCAN", "program": "dft", "known_error": "In our tests of HSE06 on 19 crystals without moments, the electronic permittivity was typically 2% from the measured one, and at worst 35% too low."}, "notes": ["The indices and the reflectance, at normal incidence, hold well below the gap and above the vibrations, and the polarisability is by Clausius and Mossotti's relation. A single permittivity is a mean over directions, and the single index and the reflectance follow from the mean electronic permittivity. The principal indices are listed lowest first, and the birefringence is their spread.", "Tensors have x along a and y in the plane of a and b, and a Born tensor is that of the atom at its site's listed position, with a row for each direction of the field. An element's sites are numbered in the structure's order.", "The structure's stability wasn't tested in HSE06.", "The remaining notes are on the crystal's structure and ground state.", "The gap in r²SCAN is typically 20 to 30% too narrow, by our tests."], "structure": {"cell": {"a": 7.712, "b": 5.146, "c": 6.493, "beta": 93.41}, "sites": [["Zn", "2a", 0, 0, 0], ["Ge", "2c", 0, 0, 0.5], ["P", "4i", 0.3428, 0, 0.2716], ["O", "4i", 0.2322, 0, 0.4594], ["O", "4i", 0.2429, 0, 0.0668], ["O", "8j", 0.0374, 0.2541, 0.7135]], "relaxed_in": "r²SCAN", "starting_structure": "a calculated one, made by putting other elements into a structure from the Materials Project or the Crystallography Open Database and relaxing it with the learned potential PET-OMat"}, "values": {"electronic_permittivity": 2.95, "refractive_index": 1.72, "principal_refractive_indices": [1.7, 1.718, 1.737], "birefringence": 0.036, "reflectance_below_the_gap": 0.07, "electronic_polarisability_Å3_per_formula_unit": 12.1, "electronic_permittivity_tensor": [[2.99, 0, 0.05], [0, 2.95, 0], [0.05, 0, 2.92]], "born_charges_e": [{"site": "Zn", "mean": 2.42, "tensor": [[2.48, 0, -0.26], [0, 2.01, 0], [0.29, 0, 2.78]]}, {"site": "Ge", "mean": 4.28, "tensor": [[4.34, 0, 0.66], [0, 4.5, 0], [-0.48, 0, 4.0]]}, {"site": "P", "mean": 3.78, "tensor": [[3.86, 0, -0.11], [0, 4.13, 0], [0.33, 0, 3.36]]}, {"site": "O1", "mean": -1.73, "tensor": [[-2.38, 0, 0.8], [0, -1.16, 0], [0.66, 0, -1.64]]}, {"site": "O2", "mean": -1.59, "tensor": [[-1.79, 0, -0.59], [0, -1.09, 0], [-0.64, 0, -1.88]]}, {"site": "O3", "mean": -1.91, "tensor": [[-1.55, -0.83, -0.15], [-0.83, -2.57, -0.24], [-0.12, -0.29, -1.61]]}]}, "ground_state": {"method": "r²SCAN", "program": "dft", "energy_above_hull_meV_per_atom": 23, "magnetic_order": "none"}, "run_times": {"this_property": ["HSE06 single point (12 atoms, 24 k-points): 6 s on 16 vCPUs (AMD EPYC).", "HSE06 DFPT permittivity and Born charges with their ground state (12 atoms, 24 k-points, further k-points of its own for the field's response): 26 s on 16 vCPUs (AMD EPYC).", "Together these used 8.5 vCPU-minutes."]}}